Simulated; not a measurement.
{"formula": "Ni3Cu4", "space_group": "I4/mmm", "property": "magnetic ground state among collinear orders", "method": {"name": "r²SCAN", "program": "dft", "known_error": "On metals of V to Ni other than oxides and halides in our tests, it told rightly whether a magnet has a net moment or is an antiferromagnet in 82 of 96, made strong magnets' net moments 14% too large on average, and gave moments to 13 of 22 that have no magnetic order. Its competing phases and elements may have used any of our builds. Put on one zero, their energies agreed within 0.13 meV per atom in nine of ten, but about one magnetic run in fifty ended in another state."}, "notes": ["The moments are spins alone, and a site's is that within a sphere whose radius is about 0.4 of its atom's shortest bond.", "A label such as Ni1 counts that element's sites, in the structure's order.", "Moments that are too large can reverse the polarisation's sign, as they do in iron.", "In our tests r²SCAN made most magnetic metals' net moments too large, a few by over half. A weak moment can be several times too large, and even a large one may not be real."], "caution": "Some of these results are doubtful; see the notes after them.", "values": {"magnetic_order": "ferromagnetic", "kind_of_order_is_decided_in_this_method": false, "net_moment_μB_per_formula_unit": 1.33, "magnetisation_T": 0.2, "site_moments_μB": {"Ni1": 0.08, "Ni2": 0.7}, "spin_polarisation_at_fermi_level_percent": -35, "list_of_orders": [{"order": "parallel spins", "energy_meV_per_magnetic_atom": 0}, {"order": "spins opposed in none of the Ni2–Ni2 pairs at 2.42 Å and all at 10.70 Å", "energy_meV_per_magnetic_atom": 2.7}, {"order": "spins opposed in 1/4 of the Ni2–Ni2 pairs at 2.42 Å and none at 10.70 Å (0.4 μB on Ni)", "energy_meV_per_magnetic_atom": 44}, {"order": "spins opposed in 3/4 of the Ni2–Ni2 pairs at 2.42 Å and none at 10.70 Å (0.2 μB on Ni)", "energy_meV_per_magnetic_atom": 50}]}, "structure": {"cell": {"a": 2.492, "c": 24.777}, "sites": [["Ni", "2a", 0, 0, 0], ["Ni", "4e", 0, 0, 0.2835], ["Cu", "4e", 0, 0, 0.1442], ["Cu", "4e", 0, 0, 0.4293]], "relaxed_in": "r²SCAN", "starting_structure": "a calculated one from the Alexandria database"}, "ground_state": {"method": "r²SCAN", "program": "dft", "energy_above_hull_meV_per_atom": 33}, "notes_on_the_results": {"notes": ["By their coarse meshes of k-points, the list's energies can be several meV off.", "The polarisation is averaged over about 0.1 eV, and is negative since it favours the minority spin.", "The crystal's relaxation moved far from the starting structure.", "The magnetic order is undecided, since the lowest states are too close to rank with confidence. One of them has opposed spins and no net moment, and the values are for another.", "This is the lowest state found from 16 collinear starts. The list's distances and energies, per magnetic atom, are from rougher runs with fewer k-points, on the structure relaxed from parallel spins. With the full k-points, and relaxed only where that promised a gain, the best other state lies 1.9 meV per magnetic atom higher. The list leaves out further states, from +54 up. The atoms that count as magnetic here are 2/3 of the Ni."]}}